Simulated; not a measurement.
{"property": "core-level binding energies and their shifts (XPS)", "surface": "bare monoclinic HfO₂(001)", "species": "HF (hydrogen fluoride), after a reaction on the surface. It is split into F (bonded to the surface's Hf) and H (bonded to the surface's O). Within the adsorbate 1 F–H bond opened. Within the slab 1 Hf–O bond opened and 1 Hf–O bond formed.", "structure_from": "r²SCAN+rVV10 in our DFT code relaxed it, after a search with a learned potential. That search was for the whole adsorbate and met this product on the way, so other products may lie lower, and the barrier to it wasn't calculated. In that functional it lies at -3.18 eV from the clean slab and the free adsorbate.", "series": ["Core levels of the products of the adsorption of the hydrides of C, N, O and F on bare monoclinic HfO₂(001), changing the element", "Core levels of the products of the adsorption of the hydrogen halides on bare monoclinic HfO₂(001), changing the halogen", "Core levels of the products of the adsorption of fluorinating gases on bare monoclinic HfO₂(001), changing the gas", "Core levels of the products of the adsorption of HF on bare HfO₂, changing its form and face", "Core levels of the products of the adsorption of HF on monoclinic HfO₂(001), changing how the surface is ended"], "slab": "The slab was cut from the bulk crystal, with 4 trilayers, of which the lowest is held. Its back is bare and relaxed. Here its cell has 64 O, 32 Hf, F and H in all, on 1.06 nm², which makes 0.95 of the added species per nm². The clean face is metastable, as a rearranged form of a slab of 96 atoms lies about 0.4 eV lower in r²SCAN+rVV10.", "definition": "A binding energy is the energy that takes one electron out of that atom's core shell, with the other electrons relaxed and the nuclei held, as in the main line of an X-ray photoelectron spectrum (XPS). It counts from the clean face's vacuum level, with the substrate's own lines held where they are on the clean face, as spectra are aligned in practice. A measured spectrum counts from the sample's Fermi level, and so lies several eV lower, so it's the distances between the lines here, the substrate's included, that compare with one. A shift is this line less the other, so that a positive one is a higher binding energy. Its initial-state part is the change in the depth of the shell's Kohn–Sham level without a hole, and its final-state part is the rest, which is negative where the hole is better screened. Satellites, multiplets and vibrations are left out.", "method": "Plane-wave PAW DFT in VASP 6.6.1, in r²SCAN, HSE06 and PBEsol, all on that one structure, with a cutoff of 450 eV, real-space projectors, Gaussian smearing of 0.05 eV, the Γ point, and the Coulomb kernel cut off across the vacuum. The PAW files are O, Hf_sv_GW, F and H. Each energy is the difference of two self-consistent total energies, with and without the hole (ΔSCF). The hole is spherical and has no spin, and the rest of the core is frozen. The runs have no spin. The electron leaves the slab. Our own classical correction turns the thin slab, with a hole in every cell, into a thick solid with one hole. It treats the hole as a charge in a layered dielectric (after Komsa and Pasquarello, Phys. Rev. Lett. 110, 095505, 2013), whose permittivity is the slab's own answer to a field in r²SCAN. With a hole the bands' fillings are held, with few or no empty bands, so VASP's warnings of too few bands and of their order are expected. The energy is minimised until a step gains under 3 meV, or for at most 16 steps (twice, if those still gain over 30), in PBEsol from the ground state's orbitals, and then in each other functional from the last one's. That aims at the state which grows out of the ground state, though where the hole pulls an empty level down, electrons can drift into it. Charges are Bader's, from critic2, and count the hole's own. They're only a rough guide to a shift, since a hole makes its atom's basin swell, and the border between two atoms of one element moves easily. So a species' gain of Bader electrons overstates what the hole draws from the slab, most of all where its atom is bonded to the surface. A bond here is a distance within about 0.4 Å of the sum of two covalent radii.", "scale": "The calculation gives only differences, so each functional is made to match one measured line of each element, which no shift depends on: F 1s at 694.31 eV in HF gas (as given by Beach, 1985); Hf 4f7/2 at 14.2 eV from the Fermi level in hafnium (as given by the X-Ray Data Booklet), with HSE06 made to match r²SCAN on HfCl4 gas instead; O 1s at 539.9 eV in H2O gas (as given by Ozaki et al., 2016). ", "known_errors": "Our lab check was on OH, water and small molecules on oxides, half of them on TiO₂. r²SCAN missed 14 measured shifts between two lines of one element in one sample by 0.30 eV on average, or 11% of their mean size (HSE06 by 0.31 eV and PBEsol by 0.29 eV), and by 1.1 at most, and had the right sign in 14 of the 14 of 0.2 eV or more. It missed 4 distances between lines of unlike elements by 0.34 eV on average, or 0.16% (HSE06 by 0.26 eV and PBEsol by 0.53 eV), and by 0.5 at most. That met our own marks. It had no case like this one, with such a species on this sort of substrate, so these values' errors may be larger. A transition metal's own line in a compound is less sure: r²SCAN missed 6 measured shifts of Ti, Cr, Fe and Co between gases by 0.45 eV on average, or 18% (HSE06 by 0.30 eV). The scale of Hf is set in a metallic crystal, and carries over to other materials less well. On such scales r²SCAN's binding energies of gases were off from measurements by -0.1 to +0.1 eV for Sn, -1.2 to -0.3 eV for Ti, -1.1 to -0.3 eV for Cr, +0.3 to +0.4 eV for Fe and +0.2 to +0.9 eV for Co (at most 0.3%), and no other element was tested. A distance between such a line and another element's has that error too, and shifts between like compounds should be surer. On the molecules by which we chose the PAW files, r²SCAN's shifts differed on average from those of all-electron PySCF, whose whole core relaxes, by 0.03 eV for F (3%; 8 molecules; 0.01 eV in the final-state part alone), 0.04 eV for Hf (2%; 3 molecules; 0.25 eV in the final-state part alone) and 0.03 eV for O (2%; 8 molecules; 0.05 eV in the final-state part alone). In tests on a few insulators and semiconductors, a line moved by 0.03 eV on average and 0.16 at most with the holes twice as far apart, at the same coverage (21 holes, in PBEsol); by 0.03 eV on average and 0.10 at most with a thicker slab (9 holes, in PBEsol); by 0.01 eV on average and 0.08 at most with a finer k-mesh (15 holes, in PBEsol); by 0.03 eV on average and 0.13 at most with a cutoff of 600 eV and exact projectors (9 holes, in r²SCAN). Between our thin slabs of one compound, the distance of the substrate's own lines from each other varies by up to about 0.4 eV (0.7 in SrTiO₃). No shift of a surface species from a free molecule was checked against measurements, and such a one also has the error of the face's vacuum level. The lines are for this coverage, and include the field of the species in the other cells. In three PBEsol tests outside metals, a quarter of the coverage moved a line by 0.14 to 0.37 eV, or 14 to 27% of the species' change to the vacuum level. A line also depends on its structure: bonds 0.02 Å shorter moved one molecule's Hf 4f by 0.22 eV.", "substrate": {"about": "Its own lines are of a hole on one atom near the clean slab's middle, which is only 5 Å under its outermost atoms, moved by their initial-state shifts to the mean of that element's atoms there.", "binding_energy_eV": {"Hf 4f7/2": {"r²SCAN": 22.11, "HSE06": 22.1, "PBEsol": 21.76}, "O 1s": {"r²SCAN": 536.05, "HSE06": 536.04, "PBEsol": 536.18}}, "standard_deviation_of_those_atoms'_levels_in_r²SCAN_eV": {"Hf": 0.02, "O": 0.19}, "electronic_permittivity_in_the_slab's_middle_in_r²SCAN": 4.2, "change_of_the_vacuum_level_from_the_clean_face's_in_r²SCAN_eV": 0.26}, "lines": [{"line": "F 1s", "atom": "F1", "which_is": "F, bonded to Hf of the surface", "atoms_like_it_with_itself": 1, "bond_lengths_ang": {"surface Hf": [1.95]}, "hydrogen_bonds": ["accepted from O, 1.94 Å from the H"], "height_over_the_clean_face's_outermost_heavy_atom_ang": 0.5, "binding_energy_eV": {"r²SCAN": 690.49, "HSE06": 690.43, "PBEsol": 690.49}, "shifts": [{"from": "free HF's F bonded to H", "eV": {"r²SCAN": -3.82, "HSE06": -3.88, "PBEsol": -3.82}, "initial-state_part_in_r²SCAN_eV": -0.29, "final-state_part_in_r²SCAN_eV": -3.53}], "in_r²SCAN": {"bader_charge_without_and_with_the_hole_e": [-0.74, 0.03], "species'_gain_of_bader_electrons_with_the_hole": 0.23, "correction_for_the_hole's_images_already_included_eV": 3.02}}, {"line": "Hf 4f7/2", "atom": "Hf2", "which_is": "surface Hf bonded to 4 O, and to F of the species", "atoms_like_it_with_itself": 1, "bond_lengths_ang": {"O": [1.92, 1.96, 2.07, 2.21], "species F": [1.95]}, "height_over_the_clean_face's_outermost_heavy_atom_ang": -0.8, "binding_energy_eV": {"r²SCAN": 22.11, "HSE06": 22.11, "PBEsol": 21.78}, "shifts": [{"from": "the substrate's own line", "eV": {"r²SCAN": 0.0, "HSE06": 0.01, "PBEsol": 0.03}, "initial-state_part_in_r²SCAN_eV": -0.42, "final-state_part_in_r²SCAN_eV": 0.42}], "in_r²SCAN": {"bader_charge_without_and_with_the_hole_e": [2.58, 2.75], "correction_for_the_hole's_images_already_included_eV": 2.83}}, {"line": "O 1s", "atom": "O3", "which_is": "surface O bonded to H and 2 Hf", "atoms_like_it_with_itself": 1, "bond_lengths_ang": {"H": [0.97], "Hf": [2.07, 2.19]}, "hydrogen_bonds": ["donated to F, 1.94 Å from the H"], "height_over_the_clean_face's_outermost_heavy_atom_ang": 0.1, "binding_energy_eV": {"r²SCAN": 537.51, "HSE06": 537.49, "PBEsol": 537.53}, "shifts": [{"from": "the substrate's own line", "eV": {"r²SCAN": 1.46, "HSE06": 1.45, "PBEsol": 1.34}, "initial-state_part_in_r²SCAN_eV": 0.38, "final-state_part_in_r²SCAN_eV": 1.08}], "in_r²SCAN": {"bader_charge_without_and_with_the_hole_e": [-1.36, -0.82], "correction_for_the_hole's_images_already_included_eV": 2.94}}, {"line": "Hf 4f7/2", "atom": "Hf4", "which_is": "surface Hf bonded to 6 O", "atoms_like_it_with_itself": 1, "bond_lengths_ang": {"O": [2.04, 2.05, 2.1, 2.13, 2.19, 2.23]}, "height_over_the_clean_face's_outermost_heavy_atom_ang": -0.8, "binding_energy_eV": {"r²SCAN": 22.2, "HSE06": 22.2, "PBEsol": 21.86}, "shifts": [{"from": "the substrate's own line", "eV": {"r²SCAN": 0.09, "HSE06": 0.09, "PBEsol": 0.11}, "initial-state_part_in_r²SCAN_eV": -0.12, "final-state_part_in_r²SCAN_eV": 0.21}], "in_r²SCAN": {"bader_charge_without_and_with_the_hole_e": [2.65, 2.79], "correction_for_the_hole's_images_already_included_eV": 2.82}}], "agreement_of_the_functionals": {"shifts_whose_sign_they_agree_on": 2, "shifts_whose_sign_they_disagree_on": 0, "other_shifts_within_0.1_eV_of_zero_in_one_or_more": 2, "their_mean_span": "0.06 eV, or 4% of the shifts' mean size"}, "clean_face's_top_atoms'_binding_energies_in_r²SCAN_eV": ["O bonded to 2 Hf, 0.3 Å deep: 535.15", "Hf bonded to 5 O, 0.9 Å deep: 22.14", "Hf bonded to 6 O, 1.1 Å deep: 21.97", "O bonded to 3 Hf, 1.7 Å deep: 536.33", "O bonded to 4 Hf, 2.0 Å deep: 536.36", "O bonded to 4 Hf, 2.6 Å deep: 536.13"], "structure": {"about": "In Å, with z along the outward normal. The atoms with lines are numbered, and the rest of the species and the slab's nearest atoms follow.", "cell_ang": [[10.179, 0.0, 0.0], [0.0, 10.368, 0.0], [0.0, 0.0, 21.0]], "atoms": ["F1 0.00 0.00 0.00", "Hf2 -1.01 0.98 -1.35", "O3 2.63 -0.53 -0.48", "Hf4 4.17 0.73 -1.38", "H 1.94 -0.15 0.08", "O -2.18 2.21 -0.45", "O 0.40 2.10 -2.11", "O 3.07 2.22 -0.54", "O 5.48 2.10 -2.16", "O -1.58 -0.66 -2.47", "Hf 2.34 -2.14 -1.74", "O 5.84 -0.45 -0.88", "O 3.71 -0.84 -2.76", "O -1.99 1.87 -3.12", "O 3.15 1.71 -3.10", "O 3.25 -3.47 -0.57", "O 1.23 -0.99 -3.36", "Hf -3.23 3.37 -1.68", "Hf -0.41 2.90 -4.00", "Hf 4.64 2.88 -3.97", "Hf 2.44 0.26 -4.36", "Hf -2.67 0.33 -4.37", "Hf 1.88 3.39 -1.61", "Hf -3.15 -1.82 -1.66", "O 0.54 -2.99 -2.03"]}, "run_times": ["the ground state of a slab in VASP, in PBEsol and then r²SCAN and then HSE06, with its answer to a field (98 atoms): 1,677 s on 16 vCPUs (AMD EPYC).", "a core hole of a slab in VASP, in PBEsol and then r²SCAN and then HSE06, 4 runs (98 atoms): 966 to 1,249 s each on 16 vCPUs (AMD EPYC, Intel Xeon)."]}